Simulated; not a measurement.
{"step": "O–H → H on another O, sought towards the channel's middle, in a cell of charge +1", "site": "one of the stack's own O atoms", "place": "0.3 Å into the rutile SnO₂ from interface 1, rutile SnO₂(101) under amorphous SiO₂", "stack": "amorphous SiO₂ on rutile SnO₂(101)", "series": ["a proton's hop in amorphous SiO₂, towards the channel's middle, in a stack of amorphous SiO₂ on rutile SnO₂(101), by its depth at interface 1, rutile SnO₂(101) under amorphous SiO₂"], "model": "The clean cell has 270 atoms and is 12.4 × 11.1 Å in the plane. It repeats 13 Å of rutile SnO₂ and 13 Å of amorphous SiO₂, with no vacuum. The periodic stack has 13 Å of rutile SnO₂(101), at its own lattice, and 13 Å of amorphous SiO₂, with two abrupt interfaces and no hydrogen. The glass was melted and quenched between the crystal's faces, with springs to keep the crystal whole, on the learned potential NEP89, and then annealed on the learned potential PET-MAD, while a restraint kept the layers from polarising along the normal. This one was chosen from 8 that r²SCAN relaxed, by their energies, gaps, built-in fields and odd coordinations. r²SCAN aged it by keeping whichever of 210 local disturbances lowered it, and relaxed its atoms and its period. In r²SCAN its highest filled orbital is a tail state, mostly on one O atom. It is one model of many possible local structures. In HSE06 the clean stack has filled states on O up to 0.5 eV over the crystal's valence edge, which can take a hole from a defect.", "method": "Plane-wave PAW DFT in our DFT code, with waves that fade out about a cutoff of 510 eV and end at 561, the one k-point (¼, ¼, ¼) and 0.01 eV of Gaussian smearing. A model of springs sketched routes for this step, with its possible partners and the sides from which they meet. A learned potential followed those, and proposed 3 routes. The meta-GGA r²SCAN took a single point at each one's top, and relaxed the ends of each, with all atoms free in a fixed lattice. It ran a climbing-image nudged elastic band of five inner images on 1 of them. The screened hybrid HSE06 then relaxed that route's ends and band again. The values in the double range-separated hybrid HISS are single points on HSE06's structures. A charge's periodic images are removed by this study's own solution of Komsa and Pasquarello's model for layered dielectrics. A band edge is the bulk's in the same functional, lined up by the potential in its layer. Every functional's start, top and end were solved with a search for lower electronic states. This is one step at one site of one model, and another mechanism can be lower. The energies have no vibrations, tunnelling or temperature.", "known_errors": "Against 10 measured activation energies of H₂'s reaction with dangling bonds and of the H's loss, with zero-point terms, HSE06 was 0.35 eV off on average (16% of their size). That missed our marks, but beat predicting no change between like cases. The others' mean misses were: HISS 0.36 eV (17%), r²SCAN 0.39 eV (18%). At the Si and Ge of a channel, its barriers counted from H₂ in the gas were on average 0.33 eV too low (21%), and its energies to free an H atom 0.48 eV too high (18%). Some of the measured barriers count from H₂ dissolved in the oxide, which could move that first error by 0.1 eV (6%) either way. Those are all in Si, SiGe, SiC or SiO₂, and no other material's, passivant's or step's energy was checked. In 162 cases drawn at random, a wider search from another seed found a top over 0.1 eV lower in r²SCAN for 11, by up to 1.05 eV (65% of its barrier). In 124 cases, VASP's r²SCAN barrier on the same structures differed by 0.01 eV on average (0.9%).", "notes": ["In r²SCAN another route's start, with the reactants placed otherwise, lies 0.47 eV under this one's, so the barrier from there is that much higher."], "conventions": "The reaction energy is the end's less the start's. Each is this route's own local minimum, with the reactants or the products side by side, and their lowest form can lie well under it. Atoms keep their numbers in the clean stack, but for added ones and the site's own H, which follow those, and z runs across the layers. Each near atom is given in one periodic image, so a bond may cross the cell's edge. An IAO charge is an atom's charge in our DFT code's intrinsic atomic orbitals. This thin cell's gap is wider than the bulk's, so it can hold a carrier on atoms that it would leave in a thick layer.", "bonds_in_HSE06": {"broken": ["O227–H271"], "formed": ["O119–H271"]}, "barrier_eV": {"HSE06": 0.37, "HISS": 0.44, "r²SCAN": 0.33}, "reverse_barrier_eV": {"HSE06": 1.19, "HISS": 1.27, "r²SCAN": 1.18}, "reaction_energy_eV": {"HSE06": -0.82, "HISS": -0.83, "r²SCAN": -0.84}, "agreement_of_the_functionals": {"spread_of_the_barrier": "0.11 eV, or 30% of HSE06's barrier", "all_give_the_reaction_energy_one_sign": true}, "paths": {"HSE06": {"distance_along_it_angstrom": [0.0, 0.46, 0.87, 1.34, 1.8, 2.24, 2.67], "uncorrected_energy_eV": [0.0, 0.08, 0.38, -0.12, -0.57, -0.77, -0.8], "lengths_angstrom": {"O119–H271": [1.96, 1.71, 1.25, 0.99, 0.98, 0.98, 0.98], "O227–H271": [0.98, 1.0, 1.23, 1.74, 2.17, 2.5, 2.61]}}, "r²SCAN": {"distance_along_it_angstrom": [0.0, 0.41, 0.85, 1.33, 1.78, 2.26, 2.67], "uncorrected_energy_eV": [0.0, 0.06, 0.34, -0.14, -0.59, -0.8, -0.82], "lengths_angstrom": {"O119–H271": [1.96, 1.75, 1.26, 1.0, 0.98, 0.99, 0.99], "O227–H271": [0.98, 1.0, 1.23, 1.75, 2.17, 2.52, 2.61]}}}, "hydrogen's_vibrations_in_r²SCAN": {"moving_atoms_with_all_others_held": ["H271"], "harmonic_modes_per_cm": {"start": [938, 1115, 3337], "top": ["1165i", 1332, 1665], "end": [883, 1164, 3222]}, "zero_point_energy_to_add_eV": {"barrier": {"H": -0.148, "D": -0.105}, "reverse_barrier": {"H": -0.141, "D": -0.1}, "reaction_energy": {"H": -0.007, "D": -0.005}}}, "rates": {"about": "Estimates as (kT/h) exp(−barrier/kT), with any zero-point term above, and with no entropy or tunnelling. They are for atoms that already lie as at that end, so the supply of a reactant isn't in them. A barrier under 0.15 eV has none, nor has a path with no top between its ends, or an end that is held or that lies over a dip. The isotope ratio is from the harmonic partition functions of the modes above. An error of 0.1 eV is a factor of 18 at 125 °C, and of 6 at 400 °C.", "forward at 125 °C": {"log10_per_second": {"HSE06": 10.1, "HISS": 9.2, "r²SCAN": 10.6}, "spread_in_decades": 1.4, "rate_over_that_with_D_for_every_moving_H": 3.8}, "forward at 400 °C": {"log10_per_second": {"HSE06": 11.5, "HISS": 11.0, "r²SCAN": 11.8}, "spread_in_decades": 0.8, "rate_over_that_with_D_for_every_moving_H": 2.4}, "reverse at 125 °C": {"log10_per_second": {"HSE06": -0.4, "HISS": -1.4, "r²SCAN": -0.2}, "spread_in_decades": 1.2, "rate_over_that_with_D_for_every_moving_H": 3.6}, "reverse at 400 °C": {"log10_per_second": {"HSE06": 5.3, "HISS": 4.7, "r²SCAN": 5.4}, "spread_in_decades": 0.7, "rate_over_that_with_D_for_every_moving_H": 2.3}}, "electrons_in_HSE06": {"gap of rutile SnO₂, eV": 2.86, "start": {"iao_charges": {"H271": 0.38, "O119": -0.91, "O227": -0.71}}, "top": {"iao_charges": {"H271": 0.36, "O119": -0.86, "O227": -0.78}}, "end": {"iao_charges": {"H271": 0.38, "O119": -0.76, "O227": -0.85}}}, "ends_in_HSE06": {"start": [{"atom": "H271", "bonds_angstrom": {"O227": 0.978}}, {"atom": "O119", "bonds_angstrom": {"Sn32": 2.049, "Sn41": 2.08, "Sn43": 2.15}, "bond_angles_degrees": [99.6, 122.9, 131.3]}, {"atom": "O227", "bonds_angstrom": {"H271": 0.978, "Si162": 1.872, "Sn44": 2.283, "Sn41": 2.319}, "bond_angles_degrees": [82.7, 90.4, 107.6, 111.1, 120.0, 128.1]}], "end": [{"atom": "H271", "bonds_angstrom": {"O119": 0.981}}, {"atom": "O119", "bonds_angstrom": {"H271": 0.981, "Sn32": 2.13, "Sn41": 2.205, "Sn43": 2.32}, "bond_angles_degrees": [95.7, 96.5, 103.2, 104.6, 123.8, 129.1]}, {"atom": "O227", "bonds_angstrom": {"Si162": 1.733, "Sn44": 2.136, "Sn41": 2.14}, "bond_angles_degrees": [114.5, 117.7, 127.8]}]}, "near_atoms_in_HSE06_angstrom": {"start": {"H271": [-0.38, 0.15, 0.39], "O227": [-0.25, 0.92, 0.98], "O119": [0.92, -0.82, -0.71], "Sn41": [1.93, 0.77, 0.19], "O258": [0.04, -1.29, 1.88], "O107": [-1.35, 1.14, -1.63], "O125": [-1.77, -1.46, -0.65], "Sn43": [-0.2, -2.44, 0.14], "Si162": [-0.36, 0.3, 2.75], "Sn44": [-2.02, 1.99, 0.03], "O93": [1.47, 1.88, -1.47], "O199": [2.55, -0.5, 1.55], "O141": [-2.92, 0.65, 1.14], "Sn37": [-2.0, -0.65, -2.53], "Sn32": [1.55, -1.7, -2.44], "O86": [-0.14, -0.9, -3.31], "O144": [1.66, -2.9, 1.0], "O122": [-0.8, 3.45, -0.52], "O269": [1.12, 0.14, 3.48], "O109": [0.39, -3.24, -1.6], "O244": [-0.69, 1.88, 3.15], "O100": [3.25, -2.48, -1.53]}, "top, those over 0.1 Å from the start": {"H271": [0.0, 0.0, 0.0], "O227": [-0.21, 0.84, 0.87], "O119": [0.79, -0.72, -0.65], "Sn41": [1.96, 0.87, 0.26], "Si162": [-0.37, 0.29, 2.63], "Sn44": [-1.95, 1.91, 0.05], "O244": [-0.69, 1.88, 3.03]}, "end, those over 0.1 Å from the start": {"H271": [0.14, -0.12, -1.2], "O227": [-0.16, 1.11, 1.08], "O119": [0.85, -0.68, -0.82], "Sn41": [1.83, 0.93, 0.32], "O107": [-1.25, 1.04, -1.64], "Si162": [-0.37, 0.53, 2.7], "Sn44": [-1.88, 1.88, 0.07], "O269": [1.1, 0.27, 3.41], "O244": [-0.76, 2.04, 3.26]}}, "run_times": ["r²SCAN relaxation in our DFT code (270 atoms): 78 s on 16 vCPUs (AMD EPYC).", "r²SCAN single point with a search for lower states in our DFT code, 4 runs (270 to 271 atoms): 179 to 557 s each on 16 vCPUs (AMD EPYC, Intel Xeon).", "sketches of the reaction's routes from a model of springs: 5 s on 2 vCPUs (AMD EPYC).", "searches for saddles and their ends with a learned potential, and not DFT (271 atoms): 11 s on one shared H100.", "r²SCAN single point in our DFT code, 3 runs (271 atoms): 94 to 215 s each on 16 vCPUs (AMD EPYC 9755, Intel Xeon).", "r²SCAN relaxation of a reaction's end in our DFT code, 6 runs (271 atoms): 110 to 396 s each on 16 vCPUs (AMD EPYC, Intel Xeon).", "r²SCAN elastic band in our DFT code (271 atoms): 864 s on 16 vCPUs (Intel Xeon).", "HSE06 relaxation in our DFT code (270 atoms): 419 s on 16 vCPUs (AMD EPYC).", "HSE06 single point with a search for lower states in our DFT code (270 atoms): 41 s on one H200.", "HSE06 relaxation of a reaction's end in our DFT code, 2 runs (271 atoms): 464 to 870 s each on 16 vCPUs (AMD EPYC 9755, Intel Xeon).", "HSE06 elastic band in our DFT code (271 atoms): 80 s on one H100.", "HSE06 single point with a search for lower states in our DFT code, 3 runs (271 atoms): 751 to 2,809 s each on 32 vCPUs (AMD EPYC, Intel Xeon).", "HISS single point with a search for lower states in our DFT code, 3 runs (271 atoms): 814 to 1,559 s each on 32 vCPUs (AMD EPYC, Intel Xeon).", "HISS single point with a search for lower states in our DFT code (270 atoms): 66 s on one H200.", "r²SCAN displacements of hydrogen in our DFT code, 3 runs (271 atoms): 178 to 312 s each on 16 vCPUs (AMD EPYC, Intel Xeon 6975P-C)."]}